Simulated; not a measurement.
{"formula": "Na2CeP2", "space_group": "P-3m1", "property": "refractive index and optical absorption", "method": {"name": "r²SCAN by independent particles, moved to HSE06's gap, without excitons, local fields, phonons or spin–orbit coupling", "program": "dft", "known_error": "In our tests on 54 crystals with direct gaps over 1.2 eV, it missed the refractive index measured below the gap by 3% on average, while Abbe numbers were about a quarter too high, and absorption near the edge was often only half the measured."}, "notes": ["r²SCAN misplaces the f levels of Ce, so the transitions from or to them are unreliable.", "The onsets share the error of HSE06's gap. In our three tests on gaps that end in an empty f level, HSE06 without spin–orbit coupling lay 0 to 1.1 eV above the measured optical gap.", "Coordinates of k are in the reciprocal axes of the conventional cell.", "The remaining notes are on the crystal's structure and ground state.", "r²SCAN leaves the 4f electron of trivalent Ce at the Fermi level, which can make an insulator a metal. A partly filled 4f shell has several states in r²SCAN, and a calculation can end in one that is up to 0.1 eV per atom above the lowest."], "caution": "Some of these results are doubtful; see the notes after them.", "structure": {"cell": {"a": 4.362, "c": 7.23}, "sites": [["Na", "2d", "1/3", "2/3", 0.3744], ["Ce", "1a", 0, 0, 0], ["P", "2d", "1/3", "2/3", 0.8016]], "relaxed_in": "r²SCAN", "starting_structure": "a calculated one from the Alexandria database"}, "values": {"refractive_index_at_long_wavelengths": 3.04, "electronic_permittivity": 9.24, "refractive_index_at_589_nm": 3.67, "refractive_index_at_589_nm_by_polarisation": {"across c": 3.9, "along c": 3.28}, "birefringence_at_long_wavelengths": 0.534, "birefringence_at_589_nm": 0.621, "abbe_number": null, "onset_of_direct_absorption_at_1_per_μm_eV": 1.81, "onset_above_band_gap_eV": 0.41, "onset_of_direct_absorption_at_10_per_μm_eV": 1.89, "direct_absorption_at_589_nm_per_μm": 28, "efficiency_of_an_ideal_solar_cell_0.5_μm_thick_by_direct_absorption_percent": 19.6}, "ground_state": {"method": "r²SCAN", "program": "dft", "energy_above_hull_meV_per_atom": 43, "magnetic_order": "none"}, "notes_on_the_results": {"notes": ["Every transition is moved up by 0.83 eV, which makes the least direct gap 1.77 eV, as in HSE06. The band gap in HSE06 is 1.40 eV, and without phonons nothing is absorbed between the two.", "The transition across r²SCAN's least direct gap, at a point near k = (0.13, 0.13, 0), is forbidden or nearly so: its Kane energy 2|p|²/m is under 0.01 eV. The first transition at that point whose mean Kane energy is 1 eV or more lies 2.87 eV higher.", "The polarisations' onsets lie close together: their spread, from where one reaches 1 per μm to where all do, is 0.01 eV.", "Up to 9 eV, the mean ε₂, smoothed by 0.1 eV, has peaks of 14 at 2.7 eV, 10 at 3.8 eV, 7.2 at 4.7 eV and 8.6 at 6.6 eV.", "Light of 589 nm lies above the direct gap, so the index there is the real part of a complex one, which we haven't tested and which can change fast with the wavelength. The mean index doesn't rise from 656 nm to 486, where it is 4.64 and 3.56, so it has no Abbe number.", "Sunlight (AM1.5G) offers 32.8 mA/cm² above the band gap of 1.40 eV, of which a film 500 nm thick on a mirror, with no reflection at its front, absorbs 19.5 by direct transitions. With only the radiative loss of a perfect absorber with that gap, a film's efficiency would be 19.6%. With so indirect a gap a real film also absorbs with a phonon's help, as silicon does, and could be far more efficient.", "Spin–orbit coupling, which is left out, narrows the band gap by 0.07 eV, and may move the onsets by as much.", "The remaining notes are on the crystal's structure and ground state.", "At its size, the gap in r²SCAN is typically 20 to 40% too narrow, by our tests, and can be under half the real one.", "Its Ce comes out tetravalent, with no moment, which is doubtful in a compound without N, O, F or Cl: in our tests Ce was trivalent in all 30 such compounds that had a gap and a measured structure, though most of their formulas ask for that. So the real crystal, if it exists, may have moments on Ce, and then a narrower gap or none, whatever the method's usual error."]}, "run_times": {"this_property": ["HSE06 single point with band energies (5 atoms, 144 k-points, bands at 2 k-points): 48 s on 16 vCPUs (Intel Xeon).", "r²SCAN single point with independent-particle optics (5 atoms, 320 k-points, 55 bands, k·p interpolation between the k-points): 58 s on 4 vCPUs (Intel Xeon).", "r²SCAN single point with independent-particle optics (5 atoms, 320 k-points, 1 k-point for the optics, 21 empty bands): 17 s on 4 vCPUs (Intel Xeon).", "Together these used 18 vCPU-minutes."]}}